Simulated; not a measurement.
{"formula": "Nb4VRh5", "space_group": "P4/mmm", "property": "relaxed structure and formation energy", "method": {"name": "r²SCAN", "program": "dft", "known_error": "On magnetic metals in our tests, it missed measured formation enthalpies by 0.08 eV per atom and volumes by 2% on average. Its competing phases and elements may have used any of our builds. Put on one zero, their energies agreed within 0.13 meV per atom in nine of ten, but about one magnetic run in fifty ended in another state."}, "notes": ["A learned potential took the relaxation's first steps, and DFT finished it. No distortion of lower symmetry was looked for, except any that an order of spins or orbitals brings, so the crystal may be unstable against one.", "The hull is built from a list of measured and predicted phases of these elements, in the same method. Most of those were relaxed by a learned potential and then loosely by DFT, which in a few left the potential's cell as it was.", "In our tests the cohesive energies of 22 transition metals missed by 0.4 eV per atom on average, and a compound carries its elements' errors in proportion.", "The states at the Fermi level are averaged over about 0.1 eV.", "A label such as Nb1 counts that element's sites, in the structure's order.", "The formation energy is relative to bcc Nb, bcc V and fcc Rh.", "Our list of phases has no other structure of this formula, so none was compared.", "r²SCAN can give a metal moments that are too large, or that the real one lacks, and can choose the wrong order."], "caution": "Some of these results are doubtful; see the notes after them.", "structure": {"cell": {"a": 2.835, "c": 18.923}, "sites": [["Nb", "2g", 0, 0, 0.1937], ["Nb", "2g", 0, 0, 0.3976], ["V", "1a", 0, 0, 0], ["Rh", "1d", 0.5, 0.5, 0.5], ["Rh", "2h", 0.5, 0.5, 0.087], ["Rh", "2h", 0.5, 0.5, 0.2957]], "relaxed_in": "r²SCAN", "before_relaxation": {"source": "a calculated one from the Alexandria database", "space_group": "P4/mmm", "cell": {"a": 2.865, "c": 18.964}, "sites": [["Nb", "2g", 0, 0, 0.1936], ["Nb", "2g", 0, 0, 0.3975], ["V", "1a", 0, 0, 0], ["Rh", "1d", 0.5, 0.5, 0.5], ["Rh", "2h", 0.5, 0.5, 0.0867], ["Rh", "2h", 0.5, 0.5, 0.2954]]}}, "values": {"formation_energy_eV_per_atom": -0.451, "energy_above_hull_meV_per_atom": 6, "cohesive_energy_eV_per_atom": 6.21, "band_gap_eV": 0.0, "states_at_fermi_level_per_eV_per_atom": 0.77, "unenhanced_sommerfeld_coefficient_mJ_per_K2_per_mol_of_atoms": 1.82, "density_g_per_cm3": 10.23, "volume_Å3_per_atom": 15.21, "magnetic_order": "antiferromagnetic", "kind_of_order_is_decided_in_this_method": true, "net_moment_μB_per_formula_unit": 0.0, "dimensions_of_bonding": 3, "is_polar": false, "nearest_neighbours_Å": {"V–Rh": 2.59, "Nb–Rh": 2.78}, "neighbours": {"Nb1": "8 Rh (4 at 2.78 and 4 at 2.84 Å) and 4 Nb at 2.84 Å [cuboctahedron]", "Nb2": "8 Rh (4 at 2.78 and 4 at 2.79 Å) and 4 Nb at 2.84 Å [cuboctahedron]", "V": "8 Rh at 2.59 Å and 4 V at 2.84 Å [cuboctahedron]", "Rh1": "8 Nb at 2.79 Å and 4 Rh at 2.84 Å [cuboctahedron]", "Rh2": "4 V at 2.59 Å, 4 Rh at 2.84 Å and 4 Nb at 2.84 Å [cuboctahedron]", "Rh3": "8 Nb at 2.78 Å and 4 Rh at 2.84 Å [cuboctahedron]"}, "shortest_distances_of_other_pairs_Å": {"Nb–V": 3.66}, "lowest_mixture_of_other_formulas": [{"formula": "NbRh", "space_group": "P4/mmm", "share_of_atoms": 0.733, "formation_energy_eV_per_atom": -0.452, "structure_is_from": "the Materials Project"}, {"formula": "NbRh3", "space_group": "P6_3/mmc", "share_of_atoms": 0.133, "formation_energy_eV_per_atom": -0.582, "structure_is_from": "the Materials Project"}, {"formula": "V3Rh", "space_group": "Pm-3n", "share_of_atoms": 0.133, "formation_energy_eV_per_atom": -0.365, "structure_is_from": "the Materials Project"}], "energy_above_that_mixture_meV_per_atom": 6}, "notes_on_the_results": {"notes": ["In its magnetic order, a distortion shifts atoms by up to 0.05 Å, which is averaged out in the structure that is given."]}, "run_times": {"relaxation_and_ground_state": ["The learned potential PET-OMat, first guess at the structure, which DFT may not use (10 atoms): 8 s on 4 vCPUs (Intel Xeon).", "r²SCAN single point, 8 runs (10 atoms): from 13 s (200 k-points, light settings) to 70 s (576 k-points, spin-polarised) on 4 vCPUs (Intel Xeon), summing to 3.9 min.", "r²SCAN single point, 9 runs (spin-polarised): from 13 s (20 atoms, 144 k-points, light settings) to 3.1 min (40 atoms, 144 k-points) on 16 vCPUs, summing to 8.2 min.", "r²SCAN relaxation, 5 runs (spin-polarised): from 14 s (10 atoms, 242 k-points, 5 steps) to 3.3 min (40 atoms, 66 k-points, 5 steps) on 16 vCPUs (Intel Xeon), summing to 9.5 min.", "r²SCAN single point (20 atoms, 100 k-points, spin-polarised, light settings): 5.1 min on 4 vCPUs (Intel Xeon).", "r²SCAN single point (20 atoms, 121 k-points, spin-polarised, light settings): 87 s on 16 vCPUs (Intel Xeon).", "r²SCAN single point with band energies (40 atoms, 144 k-points, bands at 108 k-points, spin-polarised): 6.6 min on 16 vCPUs (Intel Xeon).", "Together these used 7.5 vCPU-hours."]}}